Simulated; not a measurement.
{"material": "amorphous SiO₂/largely crystalline HfO₂ with an oxide layer of 75% Ho and 25% Ti", "family": "dipole layers between amorphous silica and largely crystalline hafnia", "design": {"dopant": "Ti", "codopant": "Ho", "share": 75}, "added_cations_1e14_per_cm2": {"Ho": 5.44, "Ti": 1.81}, "method": "Learned potentials made this structure. NEP89 quenched the two films, and PET-MAD relaxed them, and then, with every mass set to 25 u, melted the middle of the stack at 5000 K, held it at 3200 K for 4.5 ps, cooled it to 1400 K in 9 ps and then to 100 K, and relaxed it. r²SCAN in our DFT code at 500 eV (PAW, Γ point, dipole correction) then relaxed it for up to 12 steps, towards 0.12 eV/Å. Atoms tagged 0 stayed where the potentials put them, and those tagged 2 moved as one body. The undoped stacks' and crystalline oxides' values were calculated beforehand in our DFT code, with the same PAW files. A threshold shift is the vacuum step of a blank, which is the same stack with a layer of HfO₂, less this stack's. The learned potential is poor for open 4f shells, so it melted Y in place of Ho, and only the DFT relaxation tells the two apart. There Ho is trivalent, with its 4f electrons held in the core, so their levels are left out of the gap.", "check_against_measurements": "This method missed its check: for six elements, differences between mean shifts were 0.32 V off, where 0.25 was allowed and predicting no change gives 0.44. That supports a large change's direction, and not its size. The other quantities are unchecked. No measured shift was compared for Ho. Measured with Ti alone, in other stacks: about +0.25 V for 1 nm of its oxide (Maeng et al., Applied Physics Letters 96, 082905, 2010).", "limits": "There is no silicon channel, gate metal or fixed charge, and the layer was put at the interface by hand. The potentials have no explicit long-range electrostatics. PET-MAD's energies favour large dipoles more than r²SCAN's do, so it probably exaggerates differences between layers. The slab's free faces can set its gap. The melt's height is fixed by an assumed volume for each oxide, which the added thickness mostly repeats.", "note": "This is one small glass. Its step scatters from glass to glass by 0.6 to 1.2 V, depending on the layer, so only the mean of many is a prediction. A state's shares are as our DFT code divides it among the atoms, and another division would give other shares.", "caution": "Some of these results are doubtful; see the notes after them.", "zero_of_the_shifts": "The blank only adds HfO₂ to HfO₂, which should shift nothing, yet its vacuum step lies 0.26 ± 0.05 V from that of the stack with no layer, for an unknown cause. So the zero of these shifts is unsure by about that much, and those from the blank were mostly more negative than the measured ones. This layer's mean shift is negative from the blank and positive from the stack with no layer, so the calculation doesn't show which way it moves a threshold.", "threshold_shift_of_all_cells_V": {"mean": -0.199, "standard_error": 0.074, "cells": 127, "mean_from_the_stack_with_no_layer": 0.061}, "r2SCAN": {"vacuum_step_hafnia_less_silica_eV": -1.113, "slab_gap_eV": 3.613, "highest_filled_state_shares": {"O": 0.95, "Si": 0.0, "Hf": 0.04, "Ti": 0.0, "Ho": 0.0}, "lowest_empty_state_shares": {"O": 0.22, "Si": 0.01, "Hf": 0.01, "Ti": 0.74, "Ho": 0.03}, "threshold_shift_V": -0.505, "largest_force_left_eV_per_angstrom": 0.388, "dopants": {"Ho": {"effective_coordination_number": 6.03, "oxygen_bond_angstrom": 2.293, "share_of_its_oxygens_on_Si": 0.52, "share_of_its_oxygens_on_Hf": 0.55}, "Ti": {"effective_coordination_number": 4.25, "oxygen_bond_angstrom": 1.846, "share_of_its_oxygens_on_Si": 0.44, "share_of_its_oxygens_on_Hf": 0.22}}, "Si_O_Si_bridges": 41, "oxygens_on_one_Si": 15, "O_O_bonds": 0}, "structure_from_the_learned_potentials": {"cell_angstrom": [10.5, 10.5, 29.0], "elements": "O O O O Si O Si O O O O O Si O O Si Si Si O Si Si O O O Si O Si O O Si O O O Si O O O O O Si Si O O Si O O O O O Si Si O O O O O O Si Si O Si O O O Si Si O O Si O O Si O O Hf Hf O O O O O O O O O Hf Hf O Hf O Hf Hf Hf Hf O O Hf O Hf O O O O O O O O Hf Hf O Hf Hf Hf O O O Hf O O O O O O Hf O Hf O O O O O O Hf Hf O O O Hf O O O O Hf Hf O O Ti O O O Ti O O Ho O Ho O Ho O Ho Ho O O Ho O", "tags": "101100001101111010111001000011101101111100010001011101000000111001010010112112121122211212111222212212111212222211222221211211111212212111122212111111111111111111111", "positions_angstrom": [[5.624, 6.844, 10.14], [8.443, 6.073, 7.835], [7.762, 0.005, 16.858], [5.83, 6.961, 15.024], [9.724, 2.888, 8.316], [2.887, 0.908, 8.021], [4.263, 3.494, 6.988], [10.034, 6.24, 5.825], [0.572, 9.33, 10.236], [3.249, 2.472, 12.6], [4.219, 4.968, 6.322], [9.265, 6.594, 10.325], [3.518, 1.788, 9.22], [7.545, 5.747, 12.472], [9.857, 6.913, 13.83], [7.697, 0.242, 5.846], [1.922, 2.009, 11.756], [8.454, 5.959, 6.202], [4.646, 0.887, 9.993], [2.592, 6.454, 12.419], [4.234, 6.752, 15.052], [3.634, 6.554, 8.183], [2.22, 6.694, 6.019], [9.504, 0.666, 11.6], [1.938, 1.7, 6.934], [7.77, 4.581, 5.611], [6.352, 8.117, 6.105], [4.83, 7.526, 5.961], [3.103, 6.578, 10.877], [5.003, 9.823, 10.33], [7.592, 4.677, 10.018], [3.028, 2.708, 6.232], [8.874, 8.843, 9.063], [8.881, 5.466, 9.284], [8.655, 2.882, 7.129], [9.211, 2.085, 9.623], [7.204, 8.631, 12.996], [1.678, 5.178, 12.823], [1.594, 0.452, 12.064], [9.547, 2.226, 11.206], [7.491, 9.409, 8.489], [9.236, 10.458, 5.402], [0.541, 7.594, 7.92], [0.257, 10.115, 11.661], [6.641, 9.567, 5.373], [3.904, 3.24, 8.581], [10.012, 4.357, 8.951], [6.605, 9.635, 9.861], [6.643, 8.289, 7.688], [4.114, 7.125, 9.679], [7.364, 4.377, 11.607], [1.803, 7.775, 12.879], [7.672, 0.173, 7.48], [8.584, 3.298, 12.027], [0.144, 10.117, 7.687], [0.609, 8.67, 5.518], [5.844, 3.1, 6.817], [0.024, 8.908, 8.768], [0.727, 7.261, 6.319], [7.322, 1.73, 5.294], [0.49, 8.09, 13.805], [2.353, 2.153, 10.227], [3.836, 6.256, 13.513], [1.306, 0.767, 5.762], [0.179, 10.134, 6.057], [6.064, 9.816, 13.175], [0.671, 2.4, 7.735], [0.913, 8.537, 15.276], [3.73, 6.478, 6.586], [7.495, 7.1, 5.56], [4.005, 8.793, 9.586], [7.357, 3.101, 6.2], [4.937, 5.36, 19.961], [0.256, 4.692, 15.866], [7.437, 7.029, 23.278], [1.024, 3.346, 19.607], [3.64, 8.1, 15.691], [8.585, 1.78, 23.706], [10.327, 3.25, 17.979], [8.911, 3.531, 21.893], [2.181, 9.226, 19.353], [10.243, 8.625, 20.086], [3.334, 5.276, 23.704], [0.937, 3.527, 21.7], [0.898, 8.779, 23.659], [0.514, 0.006, 19.568], [8.634, 1.673, 17.633], [8.586, 8.778, 23.706], [6.364, 3.669, 19.276], [6.186, 3.532, 21.694], [3.681, 0.066, 19.275], [7.774, 6.911, 14.449], [0.804, 6.914, 19.463], [7.437, 3.529, 23.28], [3.34, 8.783, 23.702], [6.144, 8.781, 23.647], [4.776, 8.782, 22.173], [3.74, 5.462, 15.946], [10.028, 8.78, 22.184], [3.34, 1.78, 23.702], [0.976, 2.961, 14.245], [3.656, 3.529, 21.885], [7.512, 3.336, 17.489], [4.926, 2.736, 14.592], [2.269, 4.869, 19.188], [3.661, 7.03, 21.893], [2.233, 7.053, 17.935], [4.776, 1.781, 22.173], [7.44, 0.028, 23.279], [0.896, 1.781, 23.661], [10.028, 1.78, 22.185], [2.19, 3.528, 23.283], [6.751, 0.072, 19.652], [0.357, 9.82, 17.573], [8.909, 7.033, 21.888], [6.14, 5.28, 23.65], [2.19, 7.029, 23.284], [6.187, 7.028, 21.692], [0.939, 7.032, 21.699], [8.004, 7.977, 16.118], [3.66, 0.032, 21.886], [2.115, 1.49, 19.318], [4.904, 1.544, 20.106], [2.195, 0.029, 23.285], [7.399, 5.455, 19.079], [6.221, 7.028, 19.561], [6.348, 0.907, 12.76], [10.238, 1.827, 20.175], [7.412, 1.95, 19.532], [0.892, 5.284, 23.651], [8.931, 0.062, 19.017], [8.582, 5.282, 23.703], [4.774, 5.279, 22.175], [3.781, 5.501, 18.072], [6.144, 1.782, 23.646], [5.02, 9.005, 20.078], [10.35, 5.217, 20.041], [2.076, 8.816, 16.915], [7.337, 8.596, 18.887], [8.913, 0.029, 21.894], [0.938, 0.028, 21.704], [6.188, 0.029, 21.693], [9.002, 8.932, 17.67], [10.024, 5.283, 22.179], [5.969, 3.637, 11.961], [2.557, 2.797, 16.331], [5.188, 2.285, 12.888], [8.286, 5.186, 15.15], [10.265, 9.207, 12.874], [5.111, 7.084, 17.919], [0.682, 2.9, 16.095], [0.49, 2.824, 11.684], [9.798, 1.744, 16.017], [2.914, 3.97, 14.392], [5.511, 9.921, 14.664], [7.432, 7.535, 11.033], [9.909, 7.057, 17.991], [4.468, 1.869, 16.654], [5.01, 9.473, 11.913], [5.896, 8.939, 16.548], [10.116, 4.642, 13.737], [5.481, 0.206, 18.067], [3.26, 10.434, 17.192], [8.989, 5.09, 17.293], [4.822, 3.656, 17.948]]}, "structure_after_r2SCAN": {"cell_angstrom": [10.5, 10.5, 29.0], "elements": "O O O O Si O Si O O O O O Si O O Si Si Si O Si Si O O O Si O Si O O Si O O O Si O O O O O Si Si O O Si O O O O O Si Si O O O O O O Si Si O Si O O O Si Si O O Si O O Si O O Hf Hf O O O O O O O O O Hf Hf O Hf O Hf Hf Hf Hf O O Hf O Hf O O O O O O O O Hf Hf O Hf Hf Hf O O O Hf O O O O O O Hf O Hf O O O O O O Hf Hf O O O Hf O O O O Hf Hf O O Ti O O O Ti O O Ho O Ho O Ho O Ho Ho O O Ho O", "tags": "101100001101111010111001000011101101111100010001011101000000111001010010112112121122211212111222212212111212222211222221211211111212212111122212111111111111111111111", "positions_angstrom": [[5.735, 6.828, 10.02], [8.443, 6.073, 7.835], [8.277, -0.577, 16.413], [6.186, 6.597, 14.695], [9.724, 2.888, 8.316], [2.887, 0.908, 8.021], [4.263, 3.494, 6.988], [10.034, 6.24, 5.825], [0.623, 9.216, 10.217], [3.553, 2.111, 12.436], [4.219, 4.968, 6.322], [9.249, 6.537, 10.322], [3.454, 1.805, 9.275], [7.51, 5.592, 12.255], [10.111, 6.471, 13.425], [7.697, 0.242, 5.846], [1.903, 1.915, 11.963], [8.454, 5.959, 6.202], [4.634, 0.871, 9.989], [2.813, 6.165, 12.213], [4.601, 6.379, 14.712], [3.634, 6.554, 8.183], [2.22, 6.694, 6.019], [9.504, 0.457, 11.54], [1.938, 1.7, 6.934], [7.77, 4.581, 5.611], [6.352, 8.117, 6.105], [4.83, 7.526, 5.961], [3.242, 6.378, 10.694], [5.012, 9.818, 10.335], [7.591, 4.568, 9.827], [3.028, 2.708, 6.232], [8.874, 8.833, 9.064], [8.874, 5.443, 9.251], [8.655, 2.882, 7.129], [9.172, 1.957, 9.518], [7.324, 8.516, 12.915], [1.98, 4.826, 12.558], [1.614, 0.301, 12.025], [9.473, 2.013, 11.1], [7.491, 9.409, 8.489], [9.236, 10.458, 5.402], [0.541, 7.594, 7.92], [0.304, 9.96, 11.654], [6.641, 9.567, 5.373], [3.904, 3.24, 8.581], [10.012, 4.357, 8.951], [6.613, 9.639, 9.855], [6.643, 8.289, 7.688], [4.216, 7.097, 9.61], [7.338, 4.231, 11.384], [2.006, 7.465, 12.689], [7.672, 0.173, 7.48], [8.502, 3.125, 11.869], [0.144, 10.117, 7.687], [0.609, 8.67, 5.518], [5.844, 3.1, 6.817], [0.024, 8.908, 8.768], [0.727, 7.261, 6.319], [7.322, 1.73, 5.294], [0.673, 7.709, 13.578], [2.344, 2.144, 10.353], [4.123, 5.935, 13.205], [1.306, 0.767, 5.762], [0.179, 10.134, 6.057], [6.272, 9.754, 13.065], [0.671, 2.4, 7.735], [1.094, 7.946, 15.099], [3.73, 6.478, 6.586], [7.495, 7.1, 5.56], [4.044, 8.756, 9.605], [7.357, 3.101, 6.2], [5.428, 4.751, 19.461], [0.785, 4.08, 15.296], [7.924, 6.423, 22.761], [1.534, 2.733, 19.107], [4.012, 7.742, 15.3], [9.072, 1.173, 23.189], [10.877, 2.62, 17.403], [9.398, 2.924, 21.376], [2.656, 8.701, 18.784], [10.738, 8.018, 19.548], [3.821, 4.669, 23.187], [1.424, 2.92, 21.183], [1.385, 8.172, 23.142], [0.98, -0.558, 19.101], [9.161, 1.06, 17.176], [9.073, 8.171, 23.189], [6.798, 3.024, 18.734], [6.672, 2.925, 21.177], [4.177, -0.453, 18.782], [8.123, 6.357, 14.137], [1.277, 6.249, 18.97], [7.924, 2.923, 22.763], [3.827, 8.176, 23.186], [6.631, 8.174, 23.13], [5.263, 8.175, 21.656], [4.152, 5.066, 15.581], [10.515, 8.173, 21.667], [3.826, 1.173, 23.185], [1.478, 2.431, 13.559], [4.143, 2.923, 21.368], [8.039, 2.716, 17.006], [5.321, 2.572, 14.253], [2.715, 4.33, 18.757], [4.148, 6.424, 21.376], [2.712, 6.502, 17.508], [5.263, 1.175, 21.656], [7.927, -0.578, 22.762], [1.382, 1.174, 23.144], [10.515, 1.174, 21.668], [2.677, 2.922, 22.766], [7.241, -0.534, 19.152], [0.784, 9.448, 17.115], [9.396, 6.426, 21.371], [6.627, 4.674, 23.133], [2.677, 6.423, 22.767], [6.674, 6.422, 21.175], [1.426, 6.426, 21.182], [8.415, 7.427, 15.772], [4.147, -0.574, 21.369], [2.599, 0.95, 18.921], [5.401, 1.019, 19.595], [2.681, -0.578, 22.768], [7.859, 4.842, 18.523], [6.724, 6.422, 19.051], [6.686, 0.75, 12.524], [10.668, 1.273, 19.626], [7.892, 1.341, 19.005], [1.379, 4.677, 23.134], [9.373, -0.563, 18.598], [9.069, 4.676, 23.186], [5.26, 4.672, 21.658], [4.263, 4.942, 17.655], [6.631, 1.176, 23.13], [5.491, 8.439, 19.568], [10.777, 4.569, 19.501], [2.502, 8.335, 16.572], [7.809, 8.001, 18.393], [9.4, -0.577, 21.377], [1.425, -0.578, 21.187], [6.674, -0.578, 21.176], [9.531, 8.32, 17.236], [10.511, 4.676, 21.662], [5.916, 3.525, 11.608], [2.964, 2.182, 15.772], [5.407, 2.063, 12.554], [8.71, 4.654, 14.785], [10.417, 8.936, 12.822], [5.566, 6.535, 17.468], [1.105, 2.284, 15.56], [0.373, 2.682, 11.538], [10.204, 1.207, 15.414], [3.295, 3.653, 14.103], [5.761, 9.963, 14.59], [7.466, 7.53, 10.959], [10.405, 6.433, 17.496], [4.928, 1.22, 16.028], [5.069, 9.454, 11.925], [6.43, 8.474, 16.148], [10.469, 4.199, 13.273], [5.951, -0.347, 17.576], [3.647, 9.995, 16.761], [9.484, 4.456, 16.873], [5.268, 3.066, 17.411]]}, "notes_on_the_results": {"known_limit": "Where our DFT code holds a lanthanide's 4f shell in the core, it uses pslibrary's PAW files with an added f projector. That projector was set by agreement with VASP, so a repeat in VASP isn't wholly independent. "}, "run_times": ["melt and quench of 2 cells with the learned potential PET-MAD, 64 runs (165 atoms): 2,099 to 6,058 s each on 4 vCPUs (AMD EPYC, Intel Xeon).", "r²SCAN relaxation in our DFT code, 128 runs (165 atoms): 140 to 911 s each on 16 vCPUs (AMD EPYC, Intel Xeon).", "HSE06 single point in our DFT code, 4 runs (165 atoms): 481 to 736 s each on 16 vCPUs (AMD EPYC)."]}